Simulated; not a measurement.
{"formula": "Na2MnCrF7", "space_group": "P3_121", "property": "effective masses", "method": {"name": "r²SCAN+U without spin–orbit coupling or phonons, as the bare bands' conductivity masses, averaged over each edge's carriers at 300 K", "program": "The DFT code and BoltzTraP2 26.3.1"}, "notes": ["A carrier's mass is the harmonic mean over directions.", "The distance to the next band is the least at one k-point, among the states within 0.1 eV of the edge.", "The masses are averaged over magnetic domains.", "A density-of-states mass is that of one band with both spins which would hold as many carriers.", "The moments are held in their order, which a real crystal may have lost at 300 K. Another order, even of nearly the same energy, can halve or double a heavy mass.", "Values are capped at 50 mₑ. A heavier mass is only rough, and the interpolation's noise can make it far too light.", "These masses can depend strongly on the U, and with the same U two codes differed by a quarter in one of our tests. Real carriers in such a crystal may hop as small polarons, which are left out.", "The remaining notes are on the crystal's structure and ground state.", "In our tests on five chlorides and bromides, the gap in r²SCAN with a U was up to 1.5 eV too narrow. We have tested no fluoride, whose gap may be several eV too narrow.", "r²SCAN+U can choose the wrong magnetic order, or give one to a crystal that really has none."], "caution": "Some of these results are doubtful; see the notes after them.", "structure": {"cell": {"a": 7.386, "c": 18.14}, "sites": [["Na", "3a", 0.1605, 0, "1/3"], ["Na", "3b", 0.1393, 0, "5/6"], ["Na", "6c", 0.1058, 0.4946, 0.8359], ["Mn", "6c", 0.1647, 0.5063, 0.3266], ["Cr", "3a", 0.6672, 0, "1/3"], ["Cr", "3b", 0.6864, 0, "5/6"], ["F", "6c", 0.0455, 0.6186, 0.9547], ["F", "6c", 0.0484, 0.2351, 0.0299], ["F", "6c", 0.0517, 0.2006, 0.5499], ["F", "6c", 0.0815, 0.7065, 0.5644], ["F", "6c", 0.15, 0.5693, 0.2153], ["F", "6c", 0.1873, 0.5697, 0.6931], ["F", "6c", 0.1973, 0.4221, 0.4324]], "relaxed_in": "r²SCAN+U (U = 1.7 eV on Mn and 1 eV on Cr)", "starting_structure": "a measured one from the Crystallography Open Database"}, "values": {"electron_mass_mₑ": 20, "electron_masses_by_direction_mₑ": {"in the ab plane": 14, "along c": "over 50"}, "electron_density_of_states_mass_mₑ": 7.7, "effective_density_of_conduction_states_at_300_K_per_cm3": 5.3e+20, "conduction_bottom_at": "M", "distance_to_the_next_conduction_band_of_its_spin_eV": 0.0, "distance_to_the_conduction_bottom_of_the_other_spin_eV": 0.17, "hole_mass_mₑ": 46, "hole_masses_by_direction_mₑ": {"in the ab plane": 32, "along c": "over 50"}, "hole_density_of_states_mass_mₑ": 15, "effective_density_of_valence_states_at_300_K_per_cm3": 1.5e+21, "valence_top_at": "M", "distance_to_the_next_valence_band_of_its_spin_eV": 0.0, "distance_to_the_valence_top_of_the_other_spin_eV": 0.0}, "ground_state": {"method": "r²SCAN+U", "program": "dft", "energy_above_hull_meV_per_atom": 19, "magnetic_order": "ferrimagnetic", "kind_of_order_is_decided_in_this_method": false}, "notes_on_the_results": {"notes": ["Electrons, whose edge lies at M: 13.9 mₑ in the ab plane and 340 along c, with a harmonic mean of 20.4. Their density-of-states mass, that of one band with both spins which would hold as many carriers as all their valleys do, is 7.69 mₑ. At the edge's own wavevector, the next band of its spin lies 0.07 eV higher. Among the states within 0.1 eV of the edge, that vertical distance falls to zero. The other spin's edge lies about 0.17 eV higher.", "Holes, whose edge lies at M: 32.0 mₑ in the ab plane and 330 along c, with a harmonic mean of 45.9. Their density-of-states mass, that of one band with both spins which would hold as many carriers as all their valleys do, is 15.1 mₑ. At the edge's own wavevector, the next band of its spin lies 0.01 eV lower. Among the states within 0.1 eV of the edge, that vertical distance falls to zero. The other spin's edge lies at about the same level.", "The remaining notes are on the crystal's structure and ground state.", "The magnetic order is undecided, since the lowest states are too close to rank with confidence.", "In rougher runs, whose k-points may differ, another magnetic order lies only 1.3 meV per Mn or Cr atom above the one that is given, and has a gap in r²SCAN+U that is about 0.4 eV narrower."], "on_the_method": {"known_error": "We have no test on magnets or on bands as narrow as its electrons' and holes', whose masses depend strongly on the functional and the U, and whose real carriers often hop as small polarons."}}, "run_times": {"this_property": ["r²SCAN+U single point with band energies, 6 runs (66 atoms, 50 k-points, spin-polarised): from 4.8 min (bands at 40 k-points) to 25 min (bands at 160 k-points) on 16 vCPUs (Intel Xeon), summing to 89 min.", "BoltzTraP2, band interpolation and Boltzmann transport (66 atoms, 24 bands, 150 irreducible k-points): 5 s on 4 vCPUs (AMD EPYC).", "Together these used 24 vCPU-hours."]}}